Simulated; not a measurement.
{"formula": "Fe3Ge", "space_group": "Pm-3n", "property": "magnetocrystalline anisotropy and orbital moments", "method": {"name": "r²SCAN with spin–orbit coupling, by second variation with a local stand-in for r²SCAN's exchange–correlation kernel in the spins' response", "program": "dft", "known_error": "We haven't tested its orbital moments against measurements."}, "notes": ["Orbital moments are means over a site's atoms, within atomic spheres, in second variation, and positive where parallel to the atom's spin.", "The finest k-mesh has 500 points, with 66 empty bands and a smearing of 0.1 eV.", "The remaining notes are on the crystal's structure and ground state.", "r²SCAN puts the magnetic metals Cr, Fe and Co too low in energy beside many of their compounds, so one that has been made can seem unstable, most of all where that element is among its competing phases.", "r²SCAN can give a metal moments that are too large, or that the real one lacks, and can choose the wrong order."], "values": {"anisotropy_constant_MJ_per_m3": null, "spin_magnetisation_T": 1.89, "orbital_moments_μB": {"spins along a": {"Fe": 0.058, "Ge": 0.004}}}, "measured": ["Measured on Fe3Ge (P63/mmc): net moment 1.5 μB/atom (by magnetisation measurements).", "Measured on Fe3Ge (Ni3Sn type, P63/mmc): saturation moment per atom 1.43 μB.", "Measured on Fe3Ge (hexagonal DO19, P63/mmc): saturation moment per atom 1.637 μB (5 K, VSM magnetometry)."], "structure": {"cell": {"a": 4.629}, "sites": [["Fe", "6c", 0.25, 0, 0.5], ["Ge", "2a", 0, 0, 0]], "relaxed_in": "r²SCAN", "starting_structure": "a calculated one from the Alexandria database"}, "ground_state": {"method": "r²SCAN", "program": "dft", "energy_above_hull_meV_per_atom": 6, "magnetic_order": "ferromagnetic"}, "notes_on_the_results": {"notes": ["Spin–orbit coupling is added to the collinear state by second variation. In r²SCAN the spin moments within atomic spheres are Fe 2.77, Ge −0.09 μB.", "The crystal and its order are cubic, so to second order in the coupling no direction is favoured. The fourth-order constant that is left isn't calculated. In a metal it is usually some hundredths of a MJ/m³, but can be much more where an atom has a large orbital moment.", "The remaining notes are on the crystal's structure and ground state.", "The crystal lies 6 meV per atom above another structure of this formula, one from the Materials Project in space group Pm-3m."]}, "run_times": {"this_property": ["r²SCAN single point with force-theorem magnetic anisotropy (8 atoms, 500 k-points, spin-polarised): 67 s on 4 vCPUs (AMD EPYC)."]}}